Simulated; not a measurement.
{"formula": "ZrV6Sn4", "space_group": "R-3m", "property": "electric field gradients and quadrupole couplings", "method": {"name": "r²SCAN", "program": "dft", "known_error": "In our tests on 74 crystals, none a known magnet or with a U, 83 quadrupole couplings lay typically 10% from the measured ones, but small ones can be far off, and in four salts with nearly degenerate d orbitals Fe's Mössbauer splittings were mostly 1.6 to 3 times too large."}, "notes": ["The gradients are for atoms at rest. Vzz is the tensor's principal value of largest size. A coupling is the size of eQVzz/h, for the isotope's tabulated quadrupole moment Q (Stone, IAEA, INDC(NDS)-0833, 2021). A site's number counts its element's sites in the structure's order.", "Spin–orbit coupling is left out, which can move the gradients at and beside Sn. In our tests it moved some heavy elements' by next to nothing, and Bi's in Bi₂Se₃ by over half.", "The remaining notes are on the crystal's structure and ground state.", "r²SCAN can give a metal moments that are too large, or that the real one lacks, and can choose the wrong order."], "caution": "Some of these results are doubtful; see the notes after them.", "values": {"sites": {"Zr": {"Vzz_1e21_V_per_m2": -5.01, "asymmetry": 0.03, "isotope": "91Zr", "quadrupole_coupling_size_MHz": 21.3, "highest_NQR_line_MHz": 6.39}, "V": {"Vzz_1e21_V_per_m2": -5.37, "asymmetry": 0.29, "Vzz_axis": "at right angles to c", "isotope": "51V", "quadrupole_coupling_size_MHz": 6.75, "highest_NQR_line_MHz": 1.44}, "Sn1": {"Vzz_1e21_V_per_m2": -6.71, "asymmetry": 0.04}, "Sn2": {"Vzz_1e21_V_per_m2": -18.8, "asymmetry": 0.03}}}, "structure": {"cell": {"a": 5.504, "c": 21.868}, "sites": [["Zr", "3a", 0, 0, 0], ["V", "18h", 0.1528, 0.8472, 0.4391], ["Sn", "6c", 0, 0, 0.13], ["Sn", "6c", 0, 0, 0.3295]], "relaxed_in": "r²SCAN", "starting_structure": "a calculated one from the Open Quantum Materials Database"}, "ground_state": {"method": "r²SCAN", "program": "dft", "energy_above_hull_meV_per_atom": 39, "magnetic_order": "ferrimagnetic", "kind_of_order_is_decided_in_this_method": false}, "notes_on_the_results": {"notes": ["By Löwdin's projections, V's d orbitals hold 4.01 electrons, and dxy + dx²−y² − (dxz + dyz)/2 − dz² is −0.18, with z along the axis of Vzz. These counts move charge from anions to cations, so they compare only between sites with like neighbours, and to about 0.03 electron. A positive imbalance makes Vzz more positive, but uneven p orbitals, which aren't counted, often outweigh it.", "At Zr, Sn1 and Sn2, a coarser mesh of k-points may change the gradient by up to a quarter, or by 0.04 × 10²¹ V/m² where it is small.", "The gradients are those of the magnetic state, whose order, uneven filling of the orbitals or slight distortion can give a site a gradient or an asymmetry that the structure's symmetry forbids. Where it makes a site's atoms differ, the largest is given. Vzz runs from −5.37 to −5.09 at V. An NQR line leaves out the hyperfine field of that order, which would split it.", "The remaining notes are on the crystal's structure and ground state.", "The magnetic order is undecided, since the lowest states are too close to rank with confidence.", "In its magnetic order, a distortion strains the crystal by up to 0.4% and shifts atoms by up to 0.03 Å, which is averaged out in the structure that is given."]}, "run_times": {"this_property": ["r²SCAN single point with electric field gradients, 2 runs (11 atoms, spin-polarised): 87 s (486 k-points) and 2.7 min (1,008 k-points) on 16 vCPUs (AMD EPYC).", "r²SCAN single point (11 atoms, 486 k-points, spin-polarised): 89 s on 16 vCPUs (AMD EPYC).", "Together these used 90 vCPU-minutes."]}}